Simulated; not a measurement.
{"formula": "Al4Sb3As", "space_group": "P-43m", "property": "a dopant's or impurity's charge states, levels and formation energy", "of": {"defect": "F on Sb's site"}, "series": ["Guests on Sb's site in Al4Sb3As (P-43m)", "F on Sb's site in different crystals"], "results": {"r²SCAN+rVV10": {"method": {"name": "r²SCAN+rVV10 supercell at one k-point, searched from several starting structures in PBEsol, corrected for its size, and set against HSE06's band edges, with the energies of the states that are stable or nearly so from a larger supercell of 96 atoms at four k-points", "program": "VASP 6.6.1 for the supercells and the alignment of the band edges, and our DFT code for the host's permittivities, gap in HSE06 and competing phases, with our own scripts for the search, the relaxations and the size correction", "known_error": "As it's run here, against 16 measured levels of s and p elements on a site (12 in Si or Ge), this method was 0.09 eV off on average, or 7% of the gap (34% at worst), where guessing mid-gap is 31% off. That passed our mark. It gave no value for 2 more. The tests of the method as it's run here weren't blind: the calculation, and our rules for which values count, were refined after results on those cases had been seen, though nothing was fitted to them. Formation energies were checked only for 8 interstitial 3d metals in Si, and were 0.43 eV (16%) from measured ones on average, and mostly too low.", "formation_energies": "They are VASP's, all raised by 0.10 eV, which is our DFT code's difference from it on single points at a charge of 0, each with its own elements. That is because VASP's PAW files here are lighter."}, "values": {"host_band_gap_in_HSE06_eV": 1.42, "stable_charges": [2, 0, -2], "further_charges_may_be_stable": true, "transition_levels": [{"charges": "+2/0", "above_valence_band_eV": 0.29, "below_conduction_band_eV": 1.13}, {"charges": "0/-2", "above_valence_band_eV": 1.39, "below_conduction_band_eV": 0.04}], "formation_energy_with_fermi_level_at_valence_band_top_eV": {"+2": 2.06, "+1": 2.5, "0": 2.65, "-1": 4.1, "-2": 5.42}, "formation_energy_with_fermi_level_in_mid_gap_eV": 2.65, "growth_for_these_energies": {"favours_the_defect": "most", "chemical_potentials_from_elements_at_0_K_eV": {"F": -5.22, "Sb": -0.48}, "in_equilibrium_with": ["the phases into which the crystal would decompose, in its place", "elemental Al", "solid AlSb from the Materials Project", "solid AlF₃ from the Materials Project"]}, "capture_of_a_carrier": {"check_of_the_relaxation_energy": {"method": "r²SCAN+rVV10 in VASP, on its own structures, corrected for each cell's size", "in_the_first_supercell_at_one_k_point_eV": 0.43, "in_96_atoms_with_four_k_points_eV": 0.4}, "charge_before": 2, "captures": "electron", "zero_phonon_line_eV": 0.99, "relaxation_energy_eV": 0.43, "mean_phonon_energy_meV": 15, "huang_rhys_factor": 29.2, "emission_peak_if_radiative_eV": 0.56, "emission_width_at_300_K_eV": 0.35}}, "bader_charges": {"method": "Bader's partition of r²SCAN+rVV10's density in our DFT code, on VASP's structures and spins, in units of e. They are usually much smaller than formal charges.", "doubt": "For this defect, or for many in silicon, our DFT code warned of the partition, or left some electrons in basins without a nucleus. So all these charges may be far off.", "by_the_cell's_charge": {"+2": {"guest": -0.98, "atom_that_it_replaces": -1.87, "nearest_neighbours": [{"element": "Al", "count": 2, "mean_charge": 2.05, "in_the_perfect_crystal": 1.91}]}, "0": {"guest": -1.0, "atom_that_it_replaces": -1.87, "nearest_neighbours": [{"element": "Al", "count": 2, "mean_charge": 2.04, "in_the_perfect_crystal": 1.91}]}, "−2": {"guest": -1.01, "atom_that_it_replaces": -1.87, "nearest_neighbours": [{"element": "Al", "count": 2, "mean_charge": 1.8, "in_the_perfect_crystal": 1.91}]}}}, "second_code": {"method": "Our DFT code repeated the stable states in r²SCAN+rVV10 as single points on VASP's structures and spins, with its own PAW files and its own energies of the elements. It then searched each for a lower electronic state, with the spin free and the atoms held. The structures, the band edges, any change in a larger supercell and any hydrogen-like estimate are taken from the first calculation, so those aren't checked.", "levels_above_valence_band": {"(+2/0)": {"VASP_eV": 0.29, "dft_eV": 0.33, "difference_as_percent_of_the_gap": 2.2}, "(0/−2)": {"VASP_eV": 1.39, "dft_eV": 1.39, "difference_as_percent_of_the_gap": 0.2}}, "formation_energy_from_the_elements_in_mid_gap": {"VASP_eV": -2.19, "dft_eV": -2.09, "difference_as_percent": 4.3}, "search_by_charge": {"+2": "It found no state more than 0.05 eV lower.", "0": "It found no state more than 0.05 eV lower.", "−2": "It found no state more than 0.05 eV lower."}}, "g0w0": {"method": "Our DFT code ran G₀W₀ from r²SCAN, without spin–orbit coupling, on the host's own cell, with a k-mesh of 4×4×4, and on the defect's closed shells, with the supercell's 48 sites and one k-point. A closed shell's quasiparticle gives the level with the atoms held, and our own code corrects that for the cell's size, taking its charge as a point. VASP's energy of the relaxation that follows is added where an electron leaves, and subtracted where one arrives. A level that takes several electrons at once is the mean of its steps. These levels weren't converged in the cell's size or checked against measurements, and a d or f level can depend strongly on the functional from which G₀W₀ starts.", "host's_gap_eV": 1.66, "levels": {"(0/−2)": {"r²SCAN+rVV10's_level_as_percent_of_HSE06's_gap": 97, "G₀W₀'s_level_above_its_valence_band_eV": 1.5, "as_percent_of_its_gap": 90, "steps": [{"from_charge": 0, "to_charge": -1, "G₀W₀'s_level_with_the_atoms_held_eV": 2.07, "r²SCAN+rVV10's_relaxation_energy_eV": 0.28, "change_in_a_larger_supercell_eV": -0.15}, {"from_charge": -2, "to_charge": -1, "G₀W₀'s_level_with_the_atoms_held_eV": 0.95, "r²SCAN+rVV10's_relaxation_energy_eV": 0.4, "change_in_a_larger_supercell_eV": 0.01}]}}}}, "HSE06": {"method": {"name": "HSE06 supercell at one k-point, with the atoms relaxed from where r²SCAN+rVV10 left them after a search in PBEsol, and corrected for its size, with r²SCAN+rVV10's changes of energy in a larger supercell of 96 atoms at four k-points", "program": "Our DFT code, after the semilocal runs in VASP 6.6.1, with our own scripts for the search, the relaxations and the size correction", "known_error": "As it's run here, against 18 measured levels of s and p elements on a site (13 in Si or Ge), this method was 0.08 eV off on average, or 9% of the gap (36% at worst), and mostly too high, where guessing mid-gap is 32% off. That passed our mark. The tests of the method as it's run here weren't blind: the calculation, and our rules for which values count, were refined after results on those cases had been seen, though nothing was fitted to them."}, "values": {"host_band_gap_eV": 1.42, "stable_charges": [2, 0, -2], "transition_levels": [{"charges": "+2/0", "above_valence_band_eV": 0.33, "below_conduction_band_eV": 1.09}, {"charges": "0/-2", "above_valence_band_eV": 1.33, "below_conduction_band_eV": 0.09}]}}, "DD-RSH-CAM": {"method": {"name": "DD-RSH-CAM supercell at one k-point, with the atoms relaxed from where r²SCAN+rVV10 left them after a search in PBEsol, and corrected for its size, with r²SCAN+rVV10's changes of energy in a larger supercell of 96 atoms at four k-points", "program": "Our DFT code, after the semilocal runs in VASP 6.6.1, with our own scripts for the search, the relaxations and the size correction", "known_error": "As it's run here, against 16 measured levels of s and p elements on a site (13 in Si or Ge), this method was 0.10 eV off on average, or 10% of the gap (42% at worst), and mostly too high, where guessing mid-gap is 31% off. That passed our mark. It gave no value for 2 more. The tests of the method as it's run here weren't blind: the calculation, and our rules for which values count, were refined after results on those cases had been seen, though nothing was fitted to them."}, "values": {"host_band_gap_eV": 1.47, "stable_charges": [2, 0, -2], "transition_levels": [{"charges": "+2/0", "above_valence_band_eV": 0.33, "below_conduction_band_eV": 1.14}, {"charges": "0/-2", "above_valence_band_eV": 1.34, "below_conduction_band_eV": 0.14}]}}}, "formation_energy_from_the_elements_in_mid_gap": {"about": "The guest comes from its element at 0 K, and any atom that it replaces returns to its own, so no compound limits their chemical potentials. The Fermi level is in the middle of HSE06's gap, and each method has its own lowest charge there. The elements have r²SCAN's structures and magnetic orders in each method, but for weak moments and moves worth under 0.05 eV, and any change that r²SCAN found in a larger supercell is added in each. Unless it's noted otherwise, the r²SCAN and rev-vdW-DF2 values are VASP's, shifted by our DFT code's difference from it on single points in r²SCAN. The HSE06 value comes from the same code and supercells as its levels, with no dispersion forces. The rev-vdW-DF2 value comes from single points in VASP on r²SCAN's structures and spins, at each charge within 0.5 eV of the lowest in r²SCAN. HSE06's and rev-vdW-DF2's formation energies haven't been checked against measurements.", "r²SCAN+rVV10": {"program": "VASP, shifted towards our DFT code", "charge": 0, "energy_eV": -2.09}, "HSE06": {"program": "our DFT code", "charge": 0, "energy_eV": -1.85, "by_charge_with_fermi_level_at_valence_band_top_eV": {"+2": -2.51, "0": -1.85, "−2": 0.82}}, "rev-vdW-DF2": {"program": "VASP, shifted towards our DFT code", "charge": 0, "energy_eV": -2.45}, "agreement": {"on_the_sign": "they agree", "spread_eV": 0.6, "spread_as_percent_of_the_mean_size": 28}}, "explaining_quantities": {"about": "These are for the first supercell, and the charges that came out stable, except those whose energy is only an estimate. Each functional relaxes from the last one's structure, and stops once it's predicted to gain under 8 meV more (16 in r²SCAN, after its first step), so distances may be a few hundredths of an Å off its own minimum, or still the last one's. One k-point can split bonds that should be equal, by as much as 6% for a soft centre in a narrow gap, and so a splitting of that size doesn't show a real distortion. A guest's move off its site may be false too. Orbitals are Kohn–Sham ones at the supercell's one k-point, which misses the band edges, and count from that functional's own valence-band top with no correction for the cell's charge, so they aren't transition levels. The nearest atoms needn't all be bonded.", "host_band_edges_on_r²SCAN+rVV10's_structure_with_the_mean_potentials_aligned": {"r²SCAN+rVV10": {"valence_band_top_eV": 0.0, "conduction_band_bottom_eV": 1.13}, "HSE06": {"valence_band_top_eV": -0.26, "conduction_band_bottom_eV": 1.17}}, "host_static_permittivity_in_r²SCAN_principal_values": [11.3, 11.3, 11.3], "r²SCAN+rVV10": {"moments_and_shares": "within VASP's atomic spheres", "nearest_atoms_of_the_replaced_atom_Å": {"Al": [2.65, 2.65, 2.65, 2.65]}, "by_charge": {"+2": {"no_atom_moved_in_this_functional": true, "nearest_atoms_Å": {"Al": [1.88, 1.93], "As": [3.54, 3.56]}, "guest_off_its_site_Å": 1.16, "largest_move_of_a_host_atom_Å": 0.55, "the_cell's_moment_μB": 0, "highest_filled_orbital": {"eV": -0.58, "percent_on_the_guest": 0}, "lowest_empty_orbital": {"eV": 1.02, "percent_on_the_guest": 2}}, "0": {"nearest_atoms_Å": {"Al": [1.88, 1.88, 3.4, 3.4]}, "guest_off_its_site_Å": 1.4, "largest_move_of_a_host_atom_Å": 0.71, "the_cell's_moment_μB": 0, "highest_filled_orbital": {"eV": -0.37, "percent_on_the_guest": 1}, "lowest_empty_orbital": {"eV": 1.54, "percent_on_the_guest": 1}}, "-2": {"nearest_atoms_Å": {"Al": [1.79, 1.87], "As": [3.3], "Sb": [3.33]}, "guest_off_its_site_Å": 1.36, "largest_move_of_a_host_atom_Å": 1.88, "the_cell's_moment_μB": 0, "highest_filled_orbital": {"eV": 0.4, "percent_on_the_guest": 2}, "lowest_empty_orbital": {"eV": 1.68, "percent_on_the_guest": 1}}}}, "HSE06": {"moments_and_shares": "Hirshfeld's and Voronoi's, in our DFT code", "nearest_atoms_of_the_replaced_atom_Å": {"Al": [2.65, 2.65, 2.65, 2.65]}, "by_charge": {"+2": {"nearest_atoms_Å": {"Al": [1.88, 1.93], "As": [3.54, 3.55]}, "guest_off_its_site_Å": 1.17, "largest_move_of_a_host_atom_Å": 0.57, "the_cell's_moment_μB": 0, "highest_filled_orbital": {"eV": -0.62, "percent_on_the_guest": 0}, "lowest_empty_orbital": {"eV": 1.42, "percent_on_the_guest": 6}}, "0": {"nearest_atoms_Å": {"Al": [1.88, 1.88, 3.41, 3.42]}, "guest_off_its_site_Å": 1.4, "largest_move_of_a_host_atom_Å": 0.71, "the_cell's_moment_μB": 0, "highest_filled_orbital": {"eV": -0.39, "percent_on_the_guest": 1}, "lowest_empty_orbital": {"eV": 1.86, "percent_on_the_guest": 2}}, "-2": {"nearest_atoms_Å": {"Al": [1.79, 1.87], "As": [3.3], "Sb": [3.33]}, "guest_off_its_site_Å": 1.35, "largest_move_of_a_host_atom_Å": 1.91, "the_cell's_moment_μB": 0, "highest_filled_orbital": {"eV": 0.33, "percent_on_the_guest": 2}, "lowest_empty_orbital": {"eV": 2.01, "percent_on_the_guest": 1}}}}, "DD-RSH-CAM": {"moments_and_shares": "Hirshfeld's and Voronoi's, in our DFT code", "nearest_atoms_of_the_replaced_atom_Å": {"Al": [2.65, 2.65, 2.65, 2.65]}, "by_charge": {"+2": {"nearest_atoms_Å": {"Al": [1.85, 1.89], "As": [3.52, 3.53]}, "guest_off_its_site_Å": 1.19, "largest_move_of_a_host_atom_Å": 0.56, "the_cell's_moment_μB": 0, "highest_filled_orbital": {"eV": -0.61, "percent_on_the_guest": 0}, "lowest_empty_orbital": {"eV": 1.47, "percent_on_the_guest": 6}}, "0": {"nearest_atoms_Å": {"Al": [1.87, 1.88, 3.4, 3.41]}, "guest_off_its_site_Å": 1.4, "largest_move_of_a_host_atom_Å": 0.71, "the_cell's_moment_μB": 0, "highest_filled_orbital": {"eV": -0.39, "percent_on_the_guest": 1}, "lowest_empty_orbital": {"eV": 1.92, "percent_on_the_guest": 2}}, "-2": {"nearest_atoms_Å": {"Al": [1.74, 1.83], "As": [3.33], "Sb": [3.34]}, "guest_off_its_site_Å": 1.31, "largest_move_of_a_host_atom_Å": 2.03, "the_cell's_moment_μB": 0, "highest_filled_orbital": {"eV": 0.29, "percent_on_the_guest": 2}, "lowest_empty_orbital": {"eV": 2.05, "percent_on_the_guest": 1}}}}}, "structure": {"host": {"relaxed_in": "r²SCAN+rVV10", "relaxed_by": "our DFT code", "cell": {"a": 6.035}, "sites": [["Al", "4e", 0.2401, 0.2401, 0.2401], ["Sb", "3c", 0, 0.5, 0.5], ["As", "1a", 0, 0, 0]], "starting_structure": "an ordered model of a disordered alloy, made by putting other elements into a structure from the Materials Project or the Crystallography Open Database and relaxing it with the learned potential PET-OMat"}, "defect_in_r²SCAN+rVV10": {"supercell_vectors_Å": [[-6.035, -6.035, 6.035], [-6.035, 6.035, 6.035], [-6.035, 0.0, -12.07]], "the_16_nearest_atoms_from_the_guest_by_charge_Å": {"+2": [["Al", 1.22, -1.32, -0.55], ["Al", -1.24, 1.37, -0.56], ["As", -0.02, -2.97, -1.92], ["As", 0.05, 3.01, -1.9], ["Sb", 3.0, 0.04, -1.93], ["Sb", -3.01, -0.01, -1.93], ["Al", -1.74, -1.85, 3.06], ["Al", 1.66, 1.91, 3.1], ["Al", -1.47, -1.57, -3.39], ["Al", 1.49, 1.63, -3.4], ["Sb", 2.78, -2.79, 1.15], ["Sb", -2.83, 2.85, 1.09], ["Sb", -2.97, -2.95, 1.04], ["Sb", 2.98, 3.03, 1.13], ["Al", -1.41, -4.46, -0.47], ["Al", 1.4, 4.5, -0.4]], "0": [["Al", 1.24, 1.35, 0.41], ["Al", -1.26, -1.35, 0.36], ["Al", 0.99, -1.07, -3.07], ["Al", -0.95, 1.07, -3.09], ["As", -0.09, 3.01, 1.7], ["As", -0.01, -3.02, 1.7], ["Sb", 3.03, -0.04, 1.74], ["Sb", -3.06, 0.02, 1.72], ["Al", 1.41, -1.57, 3.16], ["Al", -1.65, 1.72, 3.19], ["Sb", 2.72, -2.71, -1.43], ["Sb", -2.72, 2.72, -1.53], ["Sb", -2.75, -2.78, -1.43], ["Sb", 2.82, 2.8, -1.32], ["Al", 1.42, -4.41, 0.16], ["Al", -1.46, 4.39, 0.12]], "-2": [["Al", -1.16, -1.25, 0.53], ["Al", 1.1, 0.95, -1.18], ["As", 0.33, -2.74, 1.81], ["Sb", -2.75, 0.38, 1.82], ["Al", -0.85, 1.97, -2.63], ["Al", 1.83, -1.05, -2.67], ["Sb", 3.09, 0.4, 1.48], ["As", 0.32, 3.28, 1.65], ["Al", 1.81, -1.18, 3.17], ["Al", -1.08, 1.96, 3.19], ["Sb", -2.64, -2.59, -1.28], ["Sb", 3.36, -2.71, -1.26], ["Al", 1.75, -4.15, 0.27], ["Sb", -2.71, 3.37, -1.28], ["Sb", 3.06, 3.12, -1.29], ["Al", -4.28, 1.96, 0.32]]}}}, "notes": {"on all the methods": ["Charges from +2 to −2 were calculated, in a supercell of 48 atoms whose images lie 10.5 Å apart. There, at one mean-value k-point, away from Γ, VASP relaxed 80 defect structures with PBEsol, and then, with r²SCAN+rVV10, the best at each charge that the defect held. A relaxation stops, often at its first step in the second functional, once it is predicted to gain under 4 meV more in the first or 8 meV in the second (16 after its first step), and that gain is counted. One that runs out of steps may have up to 50 meV left. The size correction (after Kumagai and Oba) uses a static permittivity of 11.3. Of the structures in PBEsol, 52 began from random distortions, at charges of +2, +1, 0, −1 and −2. Where PBEsol left other forms near the best there, the lowest few were relaxed in r²SCAN+rVV10 too. Last, seven in PBEsol began from the best structure of a nearby charge. That stage, with its finds carried to nearby charges, lowered the first supercell's own state by 0.18 eV at −2.", "Only the nearest neighbours are listed, so longer bonds may be left out.", "Every value leaves out spin–orbit coupling, which in r²SCAN+rVV10 narrows the host's gap by 0.18 eV (16%).", "The host was relaxed with its symmetry kept. On a coarser k-mesh that both codes took, VASP's gap with the supercell's PAW files differs from our DFT code's in HSE06 by +0.018 eV (+1.3%), and in DD-RSH-CAM by +0.088 eV (+6.0%). The conduction-band bottom is set by our DFT code's gap, so depths below it from VASP's cells would change by as much against VASP's own.", "DD-RSH-CAM's share of exact exchange comes from the electronic permittivity in r²SCAN, and wasn't made self-consistent. Fitted to the screening in the random-phase approximation on r²SCAN's bands, its inverse range is 1.16 Å⁻¹.", "The search can still miss a lower structure. In 91 settled defects of a random sample, twelve further random starting structures at each charge that they held lowered the least energy at some Fermi level by over 0.1 eV in 11, in r²SCAN's first supercell. The median of those falls was 0.4 eV (17% of the gap), and the largest 1.9 eV. Counting unstable charges too, 27 of 424 states fell by over 0.1 eV. This record's values include no such further random structures.", "At a charge of −2, the stage with random starts replaced the search's earlier state, for a gain of under 0.5 eV. That earlier state didn't go on to any larger supercell or hybrid, where it could be the lower. ", "To scale any error here, 0.1 eV is 7% of this crystal's gap in HSE06. The tests and other runs of ours that the methods' notes cite mostly used earlier builds of the programs."], "on r²SCAN+rVV10": ["Aligned by the mean electrostatic potential, HSE06's valence-band top lies 0.26 eV below r²SCAN+rVV10's, and its conduction-band bottom 0.04 eV above r²SCAN+rVV10's, whose gap is 1.13 eV with the supercell's settings. Unless it is said below, a deep level stays put while those edges move, so its depth changes by that edge's shift.", "With r²SCAN+rVV10, VASP also relaxed the states that are stable or nearly so in a larger supercell, of 96 atoms whose images lie 14.8 Å apart, and corrected them likewise. That changed their energies by −0.06 eV at +2, −0.10 eV at +1, −0.10 eV at 0, −0.25 eV at −1 and −0.24 eV at −2. In that cell they and the perfect crystal were last relaxed with four k-points in place of one, which by itself changed their energies by up to 0.07 eV. The results include those changes, while the structures and the relaxation that follows a capture are the first cell's. Any other charge takes the change of the nearest one that was repeated. Counting from the valence-band top, the first cell alone gave (+2/0) at 0.31 eV.", "The level (+2/0) takes more than one electron at once (negative U), and there the charge +1 lies 0.14 eV higher. The level (0/−2) takes more than one electron at once, but there the charge −1 lies 0.07 eV higher, so near that a negative U isn't shown.", "At a charge of +2, it has 2 Al at 1.88 to 1.93 Å, where Sb had 4 Al at 2.65 Å (of which 2 Al are now 3.98 to 4.01 Å away), and lies 1.2 Å off the site. At a charge of 0, it has 2 Al at 1.88 Å, where Sb had 4 Al at 2.65 Å (of which 2 Al are now 3.40 Å away), and lies 1.4 Å off the site, and 2 Al atoms have moved 0.7 Å towards the defect's site. At a charge of −2, it has 2 Al at 1.79 to 1.87 Å, where Sb had 4 Al at 2.65 Å (of which 2 Al are now 3.40 Å away), and lies 1.4 Å off the site, and one Al atom has moved 1.9 Å towards the defect's site.", "These energies put the crystal 26 meV per atom above its competing phases of other formulas, which is within the functional's error, so it is taken as level with them, which narrows the chemical potentials' range or fixes them.", "At a charge of +2 the defect can capture an electron from the conduction-band bottom, which frees 0.99 eV. The atoms then move, by 5.2 amu^½ Å in mass-weighted distance, and give 0.43 eV to phonons, so the emission peaks at 0.56 eV. By the forces that set off that motion, the phonons' mean energy is 15 meV, and so the Huang–Rhys factor is 29. That makes the band 0.19 eV wide at half its height in the cold, and 0.35 eV at 300 K. The two states' parabolas cross 0.19 eV up, which is the classical barrier to capture without light. Any error in HSE06's gap passes into these energies. This capture is at the level (+2/+1), 0.43 eV above the valence-band top and 0.99 eV below the conduction-band bottom. That isn't among the levels above, since the state at a charge of +1 misses being stable by 0.14 eV where it comes nearest. In that state, with one unpaired electron and 46% of the atoms' spin on two Al, it has 2 Al at 1.89 Å, where Sb had 4 Al at 2.65 Å (of which 2 Al are now 3.59 to 3.63 Å away), and lies 1.3 Å off the site. Stiff modes rule the phonons' mean energy, so the Huang–Rhys factor is a lower bound. In our tests of an earlier version of this method in GaN, emission peaks were 0.15 to 0.9 eV too low, or 4 to 26% of its gap.", "That near the valence-band top, and at so high a charge, (+2/0) may not lie in the gap at all, given the error of the correction for the cell's size. That near the conduction-band bottom, and at so high a charge, (0/−2) may not lie in the gap at all, given the error of the correction for the cell's size.", "F₂ is taken as no richer than at 1000 K and 1 bar, and all else is at 0 K.", "The level (0/−2) lies inside r²SCAN's own conduction band, and would leave the gap if it moved with that edge to HSE06's.", "The chemical potentials rest on energies at 0 K in r²SCAN+rVV10, by our DFT code, of the elements, the host and any competing phases, each relaxed within its symmetry and searched for lower magnetic states in small cells. Those phases were picked from lists of known and predicted crystals by earlier calculations and learned potentials' estimates, so one may have been missed. Unmeasured cells that seem to be only the host with a little of the guest weren't counted."], "on HSE06": ["Our DFT code then relaxed the perfect cell and five of the defect's structures in HSE06, on the same lattice but without dispersion forces. The perfect cell's atoms moved by up to 0.01 Å, which gained 0.00 eV, and the defect's structures were given the same moves beforehand. The valence-band top and the gap of 1.42 eV are HSE06's by our DFT code for the crystal's own cell, whose atoms were relaxed likewise, but on a k-mesh and with its symmetry kept. That hardly changed the gap.", "At each structure's end our DFT code searched for a lower electronic state, with the net spin free. The atoms were held in that search, so it can miss a state that is lower only once they have moved. For the states that count it found none more than 0.03 eV lower.", "With r²SCAN+rVV10, VASP also relaxed the states that are stable or nearly so in a larger supercell, of 96 atoms whose images lie 14.8 Å apart, and corrected them likewise. That changed their energies by −0.06 eV at +2, −0.10 eV at +1, −0.10 eV at 0, −0.25 eV at −1 and −0.24 eV at −2. In that cell they and the perfect crystal were last relaxed with four k-points in place of one, which by itself changed their energies by up to 0.07 eV. HSE06 wasn't run in that cell, and its energies at those charges are given the same changes. Any other charge takes the change of the nearest one that was repeated.", "As the Fermi level rises through the gap, the defect's charge goes from +2 to 0, then −2. (+2/0) lies 0.33 eV above the valence-band top and 1.09 eV below the conduction-band bottom. It takes more than one electron at once (negative U), and there the charge +1 lies 0.22 eV higher. (0/−2) lies 1.33 eV above the valence-band top and 0.09 eV below the conduction-band bottom. It takes more than one electron at once (negative U), and there the charge −1 lies 0.15 eV higher.", "Counting from the valence-band top, the study from r²SCAN+rVV10's energies, in the same gap, has (+2/0) at 0.29 eV; (0/−2) at 1.39 eV.", "At a charge of +2, it has 2 Al at 1.88 to 1.93 Å, where Sb had 4 Al at 2.65 Å (of which 2 Al are now 4.02 Å away), and lies 1.2 Å off the site. At a charge of 0, it has 2 Al at 1.88 Å, where Sb had 4 Al at 2.65 Å (of which 2 Al are now 3.41 Å away), and lies 1.4 Å off the site, and 2 Al atoms have moved 0.7 Å off their sites. At a charge of −2, it has 2 Al at 1.79 to 1.87 Å, where Sb had 4 Al at 2.65 Å (of which 2 Al are now 3.42 Å away), and lies 1.4 Å off the site, and one Al atom has moved 1.9 Å towards the defect's site.", "The defect's own relaxation in HSE06 gained 0.01 eV at +2, 0.01 eV at +1, 0.00 eV at 0, 0.01 eV at −1 and 0.02 eV at −2.", "The following capture's numbers are only for information, and aren't settled, since one of its two states isn't counted as stable. At a charge of +2 the defect can capture an electron from the conduction-band bottom, which frees 0.87 eV. The atoms then move, by 4.9 amu^½ Å in mass-weighted distance, and give 0.36 eV to phonons, so the emission peaks at 0.51 eV. By the forces that set off that motion, the phonons' mean energy is 14 meV, and so the Huang–Rhys factor is 26. That makes the band 0.16 eV wide at half its height in the cold, and 0.32 eV at 300 K. The two states' parabolas cross 0.19 eV up, which is the classical barrier to capture without light. Any error in HSE06's gap passes into these energies. This capture is at the level (+2/+1), 0.55 eV above the valence-band top and 0.87 eV below the conduction-band bottom. That isn't among the levels above, since the state at a charge of +1 misses being stable by 0.22 eV where it comes nearest. In that state, with one unpaired electron and 54% of the atoms' spin on two Al, it has 2 Al at 1.89 Å, where Sb had 4 Al at 2.65 Å (of which 2 Al are now 3.63 to 3.68 Å away), and lies 1.3 Å off the site.", "That near the conduction-band bottom, and at so high a charge, (0/−2) may not lie in the gap at all, given the error of the correction for the cell's size."], "on DD-RSH-CAM": ["Our DFT code then relaxed the perfect cell and five of the defect's structures in DD-RSH-CAM, on the same lattice but without dispersion forces. The perfect cell's atoms moved by up to 0.01 Å, which gained 0.00 eV, and the defect's structures were given the same moves beforehand. The valence-band top and the gap of 1.47 eV are DD-RSH-CAM's by our DFT code for the crystal's own cell, whose atoms were relaxed likewise, but on a k-mesh and with its symmetry kept. That hardly changed the gap. DD-RSH-CAM's share of exact exchange falls from 100% at short range to 10% at long range, which is the inverse of the crystal's electronic permittivity, and is half way between at 0.4 Å.", "At each structure's end our DFT code searched for a lower electronic state, with the net spin free. The atoms were held in that search, so it can miss a state that is lower only once they have moved. For the states that count it found none more than 0.03 eV lower.", "With r²SCAN+rVV10, VASP also relaxed the states that are stable or nearly so in a larger supercell, of 96 atoms whose images lie 14.8 Å apart, and corrected them likewise. That changed their energies by −0.06 eV at +2, −0.10 eV at +1, −0.10 eV at 0, −0.25 eV at −1 and −0.24 eV at −2. In that cell they and the perfect crystal were last relaxed with four k-points in place of one, which by itself changed their energies by up to 0.07 eV. DD-RSH-CAM wasn't run in that cell, and its energies at those charges are given the same changes. Any other charge takes the change of the nearest one that was repeated.", "As the Fermi level rises through the gap, the defect's charge goes from +2 to 0, then −2. (+2/0) lies 0.33 eV above the valence-band top and 1.14 eV below the conduction-band bottom. It takes more than one electron at once (negative U), and there the charge +1 lies 0.21 eV higher. (0/−2) lies 1.34 eV above the valence-band top and 0.14 eV below the conduction-band bottom. It takes more than one electron at once (negative U), and there the charge −1 lies 0.14 eV higher.", "Counting from the valence-band top, the study from r²SCAN+rVV10's energies, in HSE06's gap of 1.4 eV, has (+2/0) at 0.29 eV; (0/−2) at 1.39 eV. That puts (+2/0) 1.13 eV and (0/−2) 0.04 eV below HSE06's conduction-band bottom.", "At a charge of +2, it has 2 Al at 1.85 to 1.89 Å, where Sb had 4 Al at 2.65 Å (of which 2 Al are now 4.03 Å away), and lies 1.2 Å off the site. At a charge of 0, it has 2 Al at 1.87 Å, where Sb had 4 Al at 2.65 Å (of which 2 Al are now 3.41 Å away), and lies 1.4 Å off the site, and 2 Al atoms have moved 0.7 Å off their sites. At a charge of −2, it has 2 Al at 1.74 to 1.83 Å, where Sb had 4 Al at 2.65 Å (of which 2 Al are now 3.42 Å away), and lies 1.3 Å off the site, and one Al atom has moved 2.0 Å towards the defect's site.", "The defect's own relaxation in DD-RSH-CAM gained 0.03 eV at +2, 0.02 eV at +1, 0.01 eV at 0, 0.02 eV at −1 and 0.06 eV at −2.", "The following capture's numbers are only for information, and aren't settled, since one of its two states isn't counted as stable. At a charge of +2 the defect can capture an electron from the conduction-band bottom, which frees 0.93 eV. The atoms then move, by 4.7 amu^½ Å in mass-weighted distance, and give 0.36 eV to phonons, so the emission peaks at 0.57 eV. By the forces that set off that motion, the phonons' mean energy is 15 meV, and so the Huang–Rhys factor is 24. That makes the band 0.17 eV wide at half its height in the cold, and 0.33 eV at 300 K. The two states' parabolas cross 0.23 eV up, which is the classical barrier to capture without light. Any error in DD-RSH-CAM's gap passes into these energies. This capture is at the level (+2/+1), 0.54 eV above the valence-band top and 0.93 eV below the conduction-band bottom. That isn't among the levels above, since the state at a charge of +1 misses being stable by 0.21 eV where it comes nearest. In that state, with one unpaired electron and 53% of the atoms' spin on two Al, it has 2 Al at 1.86 Å, where Sb had 4 Al at 2.65 Å (of which 2 Al are now 3.66 to 3.70 Å away), and lies 1.3 Å off the site.", "That near the conduction-band bottom, and at so high a charge, (0/−2) may not lie in the gap at all, given the error of the correction for the cell's size."]}, "run_times": ["HSE06 single point, with a search for lower states, in our DFT code, 2 runs (48 atoms): 414 to 768 s each on 8 vCPUs (Intel Xeon).", "HSE06 relaxation, with a search for lower states, in our DFT code, 6 runs (48 atoms): 257 to 642 s each on 8 vCPUs (AMD EPYC, Intel Xeon).", "HSE06 band edges of the host in our DFT code, 2 runs (8 atoms): 8 to 11 s each on 16 vCPUs (AMD EPYC).", "HSE06 relaxation of the host's own cell in our DFT code (8 atoms): 12 s on 8 vCPUs (Intel Xeon).", "DD-RSH-CAM single point, with a search for lower states, in our DFT code, 2 runs (48 atoms): 545 to 914 s each on 8 vCPUs (AMD EPYC, Intel Xeon).", "DD-RSH-CAM relaxation, with a search for lower states, in our DFT code, 6 runs (48 atoms): 301 to 1,648 s each on 8 vCPUs (AMD EPYC, Intel Xeon).", "DD-RSH-CAM band edges of the host in our DFT code, 2 runs (8 atoms): 24 to 34 s each on 16 vCPUs (AMD EPYC, Intel Xeon).", "DD-RSH-CAM relaxation of the host's own cell in our DFT code (8 atoms): 22 s on 8 vCPUs (Intel Xeon).", "HSE06 single point of a reference in our DFT code, 2 runs (2 atoms): 5 to 36 s each on 8 vCPUs (AMD EPYC).", "r²SCAN+rVV10 single point, with a search for lower states, in our DFT code, 4 runs (48 atoms): 86 to 149 s each on 8 vCPUs (Intel Xeon).", "r²SCAN+rVV10 single point of a reference in our DFT code, 2 runs (2 atoms): 4 to 14 s each on 8 vCPUs (AMD EPYC, Intel Xeon).", "G₀W₀ of the host in our DFT code (8 atoms): 23 s on 16 vCPUs (AMD EPYC).", "G₀W₀ of a doped supercell in our DFT code, 2 runs (48 atoms): 111 to 157 s each on 16 vCPUs (AMD EPYC, Intel Xeon)."]}